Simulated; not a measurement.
{"formula": "LaMn6Al6", "space_group": "Imm2", "property": "relaxed structure and formation energy", "method": {"name": "r²SCAN", "program": "dft", "known_error": "On magnetic metals in our tests, it missed measured formation enthalpies by 0.08 eV per atom and volumes by 2% on average. Its competing phases and elements may have used any of our builds. Put on one zero, their energies agreed within 0.13 meV per atom in nine of ten, but about one magnetic run in fifty ended in another state."}, "notes": ["A learned potential took the relaxation's first steps, and DFT finished it. No distortion of lower symmetry was looked for, except any that an order of spins or orbitals brings, so the crystal may be unstable against one.", "The hull is built from a list of measured and predicted phases of these elements, in the same method. Most of those were relaxed by a learned potential and then loosely by DFT, which in a few left the potential's cell as it was.", "In our tests the cohesive energies of 22 transition metals missed by 0.4 eV per atom on average, and a compound carries its elements' errors in proportion.", "The states at the Fermi level are averaged over about 0.1 eV.", "A label such as Mn1 counts that element's sites, in the structure's order.", "The formation energy is relative to double hcp La, antiferromagnetic δ-Mn (lower in r²SCAN than its usual form) and fcc Al.", "Our list of phases has no other structure of this formula, so none was compared.", "r²SCAN can give a metal moments that are too large, or that the real one lacks, and can choose the wrong order.", "r²SCAN's large moments on Mn made several metals' volumes over 5% too large in our tests."], "values": {"formation_energy_eV_per_atom": -0.279, "energy_above_hull_meV_per_atom": 53, "cohesive_energy_eV_per_atom": 3.73, "band_gap_eV": 0.0, "states_at_fermi_level_per_eV_per_atom": 0.53, "unenhanced_sommerfeld_coefficient_mJ_per_K2_per_mol_of_atoms": 1.25, "density_g_per_cm3": 4.93, "volume_Å3_per_atom": 16.33, "magnetic_order": "antiferromagnetic", "kind_of_order_is_decided_in_this_method": true, "net_moment_μB_per_formula_unit": 0.0, "dimensions_of_bonding": 3, "is_polar": true, "nearest_neighbours_Å": {"Mn–Mn": 2.55, "Mn–Al": 2.61, "Al–Al": 2.67, "La–Al": 3.11}, "neighbours": {"La": "8 Al at 3.11 to 3.27 Å and 12 Mn at 3.32 to 3.46 Å", "Mn1": "4 Mn (2 at 2.55 and 2 at 2.72 Å), 6 Al at 2.68 to 2.89 Å and 2 La at 3.32 and 3.37 Å [distorted icosahedron]", "Mn2": "4 Mn (1 at 2.55, 2 at 2.60 and 1 at 2.72 Å), 6 Al at 2.61 to 2.84 Å and 2 La at 3.45 and 3.46 Å [icosahedron]", "Al1": "6 Mn at 2.68 to 2.89 Å, 5 Al (1 at 2.72, 2 at 2.98 and 2 at 3.01 Å) and 1 La at 3.11 Å", "Al2": "6 Mn (2 at 2.61, 2 at 2.62 and 2 at 2.84 Å), 4 Al (1 at 2.84 and 3 at 3.01 Å) and 2 La at 3.17 and 3.27 Å [distorted icosahedron]", "Al3": "5 Al at 2.67 to 3.01 Å, 6 Mn (2 at 2.72, 2 at 2.74 and 2 at 2.77 Å) and 1 La at 3.24 Å"}, "lowest_mixture_of_other_formulas": [{"formula": "MnAl", "space_group": "P4/mmm", "share_of_atoms": 0.462, "formation_energy_eV_per_atom": -0.324, "structure_is_from": "the Materials Project"}, {"formula": "Mn3Al", "space_group": "I4/mmm", "share_of_atoms": 0.308, "formation_energy_eV_per_atom": -0.186, "structure_is_from": "our own calculations"}, {"formula": "LaAl2", "space_group": "Fd-3m", "share_of_atoms": 0.231, "formation_energy_eV_per_atom": -0.541, "structure_is_from": "the Materials Project"}], "energy_above_that_mixture_meV_per_atom": 53}, "structure": {"cell": {"a": 8.929, "b": 9.143, "c": 5.202}, "sites": [["La", "2a", 0, 0, 0], ["Mn", "4c", 0.2357, 0, 0.4931], ["Mn", "8e", 0.2485, 0.2547, 0.7626], ["Al", "4c", 0.3476, 0, 0.971], ["Al", "4d", 0, 0.2076, 0.5121], ["Al", "4d", 0, 0.3542, 0.031]], "relaxed_in": "r²SCAN", "before_relaxation": {"source": "a guess, made by putting other elements into a known structure and scaling its cell", "space_group": "Immm", "cell": {"a": 5.064, "b": 8.804, "c": 9.031}, "sites": [["La", "2a", 0, 0, 0], ["Mn", "4h", 0, 0.2654, 0.5], ["Mn", "8k", 0.25, 0.25, 0.25], ["Al", "4g", 0, 0.3368, 0], ["Al", "4i", 0, 0, 0.3464], ["Al", "4j", 0.5, 0, 0.1939]]}}, "notes_on_the_results": {"notes": ["The crystal's relaxation began in space group Immm with 13 atoms in the primitive cell, and didn't keep that symmetry."]}, "run_times": {"relaxation_and_ground_state": ["The learned potential PET-OMat, first guess at the structure, which DFT may not use (13 atoms): 9 s on 4 vCPUs (AMD EPYC).", "r²SCAN single point, 4 runs (13 atoms, spin-polarised): from 14 s (45 k-points) to 26 s (160 k-points, light settings) on 4 vCPUs (AMD EPYC), summing to 76 s.", "r²SCAN single point, 17 runs (spin-polarised): from 6 s (13 atoms, 160 k-points, light settings) to 44 s (26 atoms, 224 k-points) on 16 vCPUs (AMD EPYC), summing to 4.3 min.", "r²SCAN relaxation, 3 runs (spin-polarised): from 14 s (13 atoms, 180 k-points, 6 steps) to 41 s (26 atoms, 90 k-points, 7 steps) on 16 vCPUs (AMD EPYC), summing to 86 s.", "r²SCAN single point with band energies (26 atoms, 224 k-points, bands at 120 k-points, spin-polarised): 2.0 min on 16 vCPUs (AMD EPYC).", "Together these used 2.2 vCPU-hours."]}}